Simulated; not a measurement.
{"formula": "GaCrMoO6", "space_group": "P4_2nm", "property": "Bader charges", "method": {"name": "r²SCAN+U (U = 1 eV on Cr and 2.7 eV on Mo), with Bader's analysis of the density", "program": "our DFT code", "known_error": "In our tests on over 100 crystals, our DFT code's and VASP's mean charges of an element differed by 0.01 e in the median, and by about 0.3 e at most, in perchlorates, where our DFT code's match a calculation with all the electrons."}, "notes": ["A Bader charge is not an oxidation state: in a salt it's usually smaller, and in an alloy it also counts how the atoms share the space.", "Our own script averages the atoms' charges, and gives any maximum of the density on a bond between two like atoms of a non-metal or metalloid to those atoms.", "The remaining notes are on the crystal's structure and ground state.", "In our tests on oxides, the gap in r²SCAN with a U missed measured ones by 0.5 eV on average, and was about as often too wide as too narrow.", "r²SCAN+U can choose the wrong magnetic order, or give one to a crystal that really has none."], "structure": {"cell": {"a": 4.579, "c": 8.869}, "sites": [["Ga", "2a", 0, 0, 0], ["Cr", "2a", 0, 0, 0.3293], ["Mo", "2a", 0, 0, 0.6635], ["O", "4c", 0.1948, 0.1948, 0.8256], ["O", "4c", 0.1956, 0.1956, 0.5043], ["O", "4c", 0.2001, 0.2001, 0.1641]], "relaxed_in": "r²SCAN+U (U = 1 eV on Cr and 2.7 eV on Mo)", "starting_structure": "a calculated one from the Alexandria database"}, "values": {"mean_charges_e": {"Ga": 2.06, "Cr": 1.93, "Mo": 2.97, "O": -1.16}, "mean_basin_volumes_Å3": {"Ga": 6.9, "Cr": 7.6, "Mo": 8.3, "O": 11.7}}, "ground_state": {"method": "r²SCAN+U", "program": "our DFT code", "energy_above_hull_meV_per_atom": 45, "magnetic_order": "antiferromagnetic"}, "run_times": {"this_property": ["Our DFT code, r²SCAN+U single point with Bader charges (36 atoms, 128 k-points, spin-polarised): 44 s on 16 vCPUs (AMD EPYC)."]}}